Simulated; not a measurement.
{"step": "Ir(MeCp)(chd)* → Ir(MeCp)* + chd*", "covered_by": "O*, 14 in the cell, or 7.7 a nm²", "abbreviations": {"MeCp": "methylcyclopentadienyl, C6H7", "chd": "1,3-cyclohexadiene, C6H8"}, "face": "Ir(211)", "about": "Part of a network of reactions for the thermal atomic layer deposition of Ir on itself. The slab was cut from the crystal at rev-vdW-DF2's lattice (a = 3.859 Å), and is 8.5 Å thick, with its lowest 50% of atoms held. It has (111) terraces three atoms wide, between (100) steps. In rev-vdW-DF2's tests of this slab with Cl, CO and an adatom, a finer k-mesh than the energies' moved an energy of adsorption by up to 0.008 eV (0.4%), a wider cell (where the site was the same) by 0.009 eV (0.5%), and more held layers by 0.02 eV (1.2%), where the percentages are of those energies' mean size.", "method": "Plane-wave PAW DFT in our DFT code. rev-vdW-DF2 made the structures and vibrations, from starts that learned potentials proposed, and r²SCAN+rVV10, optB88-vdW and RPBE are single points on those structures. optB88-vdW is close kin to rev-vdW-DF2, so their agreement shows little. RPBE has no dispersion, so it binds large fragments too weakly, to the slab and to each other. A star marks what is adsorbed. Energies are electronic, with no zero-point energy unless they say so. PET-MAD ran with D3 dispersion. The slab is Ir120, with its lowest 60 atoms held, in a cell of 1.82 nm² by 30 Å, with a dipole correction. Its k-mesh is 2×2 shifted for structures and 2×2 shifted for energies, which are extrapolated from a Gaussian smearing of 0.2 eV. Each energy had a search for lower electronic states. rev-vdW-DF2's also tested for a magnet, and the other methods have spin only where it found one. In a bond or a structure the slab's atoms are marked (s) and the layer's (l), and z is from the slab's highest atom under the layer alone. Atoms count as bonded within 1.22 times the sum of their covalent radii plus 0.1 Å, and hollows of different stacking aren't told apart. Wavenumbers are with the slab held still, so by the reduced mass the stretch of a bond to one of its atoms is too low, by up to about half where that atom is much the lighter. The layer is held still too, so the stretch of a heavy atom's bond to one of its light atoms can be several times too low. The layer's copies are spectators, and whatever the equation names is added to them. Every structure has that same count, which stay whole on the slab but are arranged anew, and its energy is taken against the layer alone, as its own search arranged it, which needn't be the lowest way. What is added can squeeze the spectators into the rest of a small cell, which can cost more than on a wide face at this coverage. Only a metal atom that is added, bare or in a complex, may bond to spectators, and not if one of its ligands is their like. Any other bond to one counts as another species, and so as another step. Whether such a layer would form, or last at a process's temperature, isn't tested here. Each reactant and product is at its lowest found, in a cell of its own with the whole layer. But Ir(MeCp)(chd)* was sought by landing the free molecule, so a lower form may lie behind a barrier. A path may pass through such a form, and the values still count from the given one.", "the_layer_alone_in_rev-vdW-DF2": {"copies_by_their_bonds": {"O to 2 Ir": 10, "O to 3 Ir": 4}}, "search": "The learned potential PET-MAD began 64 scans, tried tops in 96 further arrangements of the spectators, and refined the lowest. Another search began from a low pose of Ir(MeCp)(chd)* that DFT had relaxed. DFT tried only the lowest few paths, and a lower one may exist. Moves between sites, of the spectators too, are taken to be faster than the step.", "known_errors": ["Against 15 barriers of small molecules on Ru, Rh, Ir and NiAl, derived from measurements (three are those of functionals that match molecular beams, one of them RPBE), the mean absolute error was 0.41 eV (46% of the mean size) in rev-vdW-DF2, 0.50 (55%) in r²SCAN+rVV10, 0.35 (39%) in optB88-vdW and 0.16 (18%) in RPBE. On average rev-vdW-DF2 put the 7 from the gas 0.56 eV (77%) too low, the 5 splittings on the surface 0.29 eV (31%) too low and the 3 recombinations 0.28 eV (22%) too high. In rev-vdW-DF2, 29 differences between them of over 0.2 eV (0.87 on average) were 58% off, and 86% had the right sign. So rev-vdW-DF2 missed our pass mark (0.2 eV and 25%, with differences under 50% off and 85% right in sign). RPBE met it. Trends between faces are barely tested. No measured case had a halogen, a precursor or a large ligand, or was on Mo or a silicide.", "In all 26 whole reactions that were checked against tabulated enthalpies (of metal halides, carbonyls and RuO₄), all four methods put the way from the gaseous precursor to the film too far uphill, by a mean 1.6 to 1.9 eV a molecule (47% to 57% of the mean size). Their spread doesn't show this error, and how it's shared among the steps is unknown.", "That check is of clean faces. Among spectators only two values were checked, water's binding among O on Ru and CO's barrier to burning among O on Rh (with 0.44 of a layer, against the measured 0.5), and the mean absolute error was 0.18 eV (20% of the mean size) in rev-vdW-DF2, 0.33 (37%) in r²SCAN+rVV10, 0.18 (21%) in optB88-vdW and 0.27 (30%) in RPBE. These are too few for a pass.", "A lower arrangement may exist. A fragment that is no step's reactant has seldom had such a start.", "Of 161 random states and tops on covered faces, a search twice as long from another seed found one lower by over 0.1 eV for 29 (18%), by 1.12 eV at most, and only a higher one for 25. It found one for 1 of the 2 that had none.", "In 14 random cases with no spin in the narrower cells, VASP's r²SCAN+rVV10 gave the saddles' heights over their two ends within 0.008 eV of this program's on average (1.0% of their mean size), and 0.04 eV at worst."], "outcome": "The top is a saddle that was converged on DFT's forces, with a negative curvature along its mode. DFT relaxations from its two sides gave the structures before and after it. Those could stop at 0.05 eV/Å, so either may be a shelf and no true minimum. It's the highest point of a path of several stages, not all of which DFT followed. The reactants are still whole on both sides of this saddle, so it only changes how they're bound. ", "top_above_the_reactants_eV": {"covered": {"rev-vdW-DF2": 0.97, "r²SCAN+rVV10": 1.24, "optB88-vdW": 0.65, "RPBE": -0.64, "range": "1.88 eV, 215% of their mean size (0.59 eV without RPBE)"}, "clean": {"rev-vdW-DF2": 0.53, "r²SCAN+rVV10": 0.49, "optB88-vdW": 0.53, "RPBE": 0.52}}, "top_above_the_free_molecule_eV": {"covered": {"rev-vdW-DF2": -1.35, "r²SCAN+rVV10": -1.77, "optB88-vdW": -1.69, "RPBE": 0.4, "range": "2.17 eV, 167% of their mean size (0.42 eV without RPBE)", "signs": "differ, but only by RPBE's"}, "clean": {"rev-vdW-DF2": -4.37, "r²SCAN+rVV10": -5.09, "optB88-vdW": -4.24, "RPBE": -1.43}}, "rise_of_the_top_from_the_clean_face_eV": {"rev-vdW-DF2": 3.02, "r²SCAN+rVV10": 3.32, "optB88-vdW": 2.54, "RPBE": 1.83, "range": "1.49 eV, 56% of their mean size (0.78 eV without RPBE)", "signs": "agree"}, "rates": {"about": "By transition-state theory, at kT/h over the highest in free energy of the top and the two sides, with no tunnelling, diffusion or count of equivalent paths. Where two fragments meet, a constant is per site, and is to be multiplied by both coverages. The adsorbate's atoms vibrate harmonically on a rigid slab, with imaginary modes and those under 50 cm⁻¹ raised to that, which understates the entropy of what is loosely bound. They leave out the layer's own vibrations and the entropy of its arrangements. The products apart have no energy here, so no rise to them is counted.", "°C": [200, 300, 400], "forward": {"rev-vdW-DF2_zero_point_change_to_the_top_eV": 0.01, "rev-vdW-DF2_prefactor_over_the_top_at_300_°C_per_s": "1.3e+14", "log10_rate_constant_per_s": {"rev-vdW-DF2": [3.6, 5.5, 6.8], "r²SCAN+rVV10": [0.8, 3.1, 4.8], "optB88-vdW": [7.0, 8.3, 9.2], "RPBE": [13.0, 13.1, 13.1], "range": [12.2, 10.0, 8.3], "range_without_RPBE": [6.2, 5.2, 4.4]}}, "from_the_gas": {"about": "Of an ideal gas that is trapped at every collision, and then either leaves or takes this step, on 15 sites a nm². It assumes a free way to where the path begins, which may be a ready hole in the layer, so the real chance may be orders of magnitude lower.", "collisions_per_site_and_s_at_10_Pa": [4300.0, 3900.0, 3600.0], "log10_chance_per_collision_if_the_way_in_is_free": {"rev-vdW-DF2": [0.0, 0.0, 0.0], "r²SCAN+rVV10": [0.0, 0.0, 0.0], "optB88-vdW": [0.0, 0.0, 0.0], "RPBE": [-18.3, -16.1, -14.5], "range": [18.3, 16.1, 14.5], "range_without_RPBE": [0.0, 0.0, 0.0]}}}, "in_rev-vdW-DF2": {"apart": {"Ir(MeCp)(chd)*": "Ir to 3 Ir; C to 1 Ir (×4)"}, "along_the_path": {"before": {"eV_against_the_top_on_the_structures_mesh": -0.28, "parting_Ir1–C15_Å": 2.16, "bonded": "no bond to the slab; Ir to a spectator's O"}, "top": {"eV_against_the_top_on_the_structures_mesh": 0.0, "parting_Ir1–C15_Å": 2.15, "bonded": "no bond to the slab; Ir to a spectator's O"}, "after": {"eV_against_the_top_on_the_structures_mesh": -0.32, "parting_Ir1–C15_Å": 2.31, "bonded": "no bond to the slab; Ir to a spectator's O"}}, "at_the_top": {"bonds_to_the_slab_Å": "none, and the nearest contact is 2.57 Å", "own_bonds_Å": {"Ir1–C6": 2.3, "C2–C6": 1.48, "Ir1–C7": 2.22, "C6–C7": 1.43, "Ir1–C9": 2.15, "C7–C9": 1.43, "Ir1–C11": 2.14, "C9–C11": 1.45, "Ir1–C13": 2.21, "C6–C13": 1.44, "C11–C13": 1.44, "Ir1–C15": 2.15, "C15–C17": 1.47, "C17–C19": 1.36, "C19–C21": 1.5, "C21–C24": 1.54, "Ir1–C27": 2.21, "C15–C27": 1.41, "C24–C27": 1.51}, "bader_charge_e": 1.35, "bader_charges_e": {"Ir1": 0.8, "C2": 0.03, "C6": -0.01, "C7": -0.1, "C9": -0.06, "C11": -0.06, "C13": -0.09, "C15": -0.1, "C17": -0.03, "C19": -0.01, "C21": 0.04, "C24": 0.06, "C27": -0.07}, "work_function_eV": {"the_layer_alone": 6.82, "with_it": 4.3}, "wavenumbers_cm-1": "55i 23 31 43 56 74 95 101 110 145 171 181 191 238 308 327 347 372 389 392 513 546 547 565 585 612 699 782 806 823 843 850 866 882 895 909 916 922 945 967 968 990 996 1007 1008 1021 1043 1056 1128 1150 1171 1213 1222 1231 1301 1313 1323 1341 1345 1355 1371 1390 1412 1418 1426 1432 1458 1461 1583 2902 2912 2915 2954 2973 2984 3032 3034 3058 3074 3088 3099 3122 3143 3155", "to_the_nearest_spectators_Å": ["Ir1–O(l) 2.03", "H10–O(l) 2.40", "H4–O(l) 2.44"], "structure_Å": "Ir1 0.00 0.00 3.22; C2 1.82 2.89 3.16; H3 1.52 3.37 4.11; H4 1.17 3.23 2.35; H5 2.84 3.22 2.92; C6 1.82 1.41 3.27; C7 1.89 0.50 2.16; H8 1.87 0.80 1.11; C9 1.89 -0.85 2.65; H10 1.93 -1.76 2.05; C11 1.79 -0.78 4.09; H12 1.79 -1.63 4.77; C13 1.73 0.61 4.46; H14 1.66 1.00 5.47; C15 -1.98 -0.35 3.97; H16 -2.38 -1.25 3.51; C17 -2.48 0.96 3.54; H18 -3.06 1.00 2.61; C19 -2.19 2.11 4.20; H20 -2.52 3.06 3.78; C21 -1.37 2.14 5.46; H22 -1.85 2.82 6.19; H23 -0.41 2.62 5.23; C24 -1.17 0.76 6.09; H25 -0.28 0.75 6.74; H26 -2.02 0.53 6.76; C27 -1.13 -0.38 5.09; H28 -0.86 -1.36 5.49; O(l) -1.05 -0.38 1.53; O(l) -0.01 -2.93 1.25; O(l) 1.56 4.35 0.21"}}, "notes": ["Ir(MeCp)(chd)* is bound differently on the clean face (Ir to 5 Ir; C to 1 Ir (×7)), so the two faces' values are of unlike states.", "On the clean face, the Ir–C distance is already 2.60 Å in the minimum before the saddle, which is past what counts as a bond. ", "The two faces' tops are bound in unlike ways, so their difference includes a change of path.", "Where a top lies below the reactants or the products, the barrier is only the rise to the higher of those.", "In RPBE the reactant lies above the free molecule at this structure, so barriers and rates from that state mean little there."], "doubts": ["The barrier to getting through the layer from the gas has no estimate here, and may be what limits this step.", "Some of these results are doubtful; see the notes after them."], "notes_on_the_results": {"doubts": ["Ir(MeCp)(chd)* has a ring that lies on the surface, and holds its Ir by only one carbon, so it's well on the way to splitting.", "In rev-vdW-DF2 1 of 6 starts of Ir(MeCp)(chd)* didn't stay as they were. The lowest of those became Ir(chd)* + (MeCp)*, 0.14 eV below the given state, which may be short-lived.", "Ir(MeCp)(chd)* on the clean face has a ring that lies on the slab, and holds its Ir by only one carbon, so it's well on the way to splitting.", "In rev-vdW-DF2 1 of 4 starts of Ir(MeCp)(chd)* on the clean face didn't stay as they were. The lowest of those became Ir(chd)* + (MeCp)*, 0.50 eV above the given state, which may be short-lived."]}, "run_times": ["a search for a fragment's layers with the learned potential PET-MAD (158 atoms): 4,424 s on 16 vCPUs (AMD EPYC).", "anneals by molecular dynamics, and relaxations with a learned potential, and not DFT (134 atoms): 85 s on one shared H100.", "relaxations with a learned potential, and not DFT (134 atoms): 1 s on one shared H100.", "rev-vdW-DF2 relaxation of a slab in our DFT code, 4 runs (134 atoms): 183 to 268 s each on 16 vCPUs (AMD EPYC, Intel Xeon).", "rev-vdW-DF2 single point on a slab in our DFT code, with a search for lower electronic states, 4 runs (134 to 162 atoms): 190 to 1,810 s each on 16 vCPUs (AMD EPYC, Intel Xeon).", "a search for a fragment's poses with the learned potential PET-MAD (148 atoms): 3,500 s on 16 vCPUs (Intel Xeon).", "a search for a step's saddles with the learned potential PET-MAD, 3 runs (148 to 162 atoms): 7,308 to 8,298 s each on 16 vCPUs (AMD EPYC, Intel Xeon).", "a search for a fragment's poses among spectators with the learned potential PET-MAD (162 atoms): 1,751 s on 16 vCPUs (AMD EPYC).", "rev-vdW-DF2 search for a saddle and its ends in our DFT code, with the learned potential PET-MAD choosing the steps, 2 runs (162 atoms): 15,719 to 19,127 s each on 16 vCPUs (AMD EPYC).", "r²SCAN+rVV10 single point on a slab in our DFT code, with a search for lower electronic states, 2 runs (134 to 162 atoms): 558 to 1,169 s each on 16 vCPUs (Intel Xeon).", "optB88-vdW single point on a slab in our DFT code, with a search for lower electronic states, 2 runs (134 to 162 atoms): 206 s each on 16 vCPUs (AMD EPYC, Intel Xeon).", "RPBE single point on a slab in our DFT code, with a search for lower electronic states, 2 runs (134 to 162 atoms): 120 to 369 s each on 16 vCPUs (Intel Xeon).", "rev-vdW-DF2 force constants of an adsorbate by finite differences in our DFT code, 5 runs (162 atoms): 1,979 to 3,355 s each on 16 vCPUs (AMD EPYC, Intel Xeon)."]}